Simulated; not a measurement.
{"formula": "Ca2LaZn2Si2", "space_group": "R-3m", "property": "Bader charges", "method": {"name": "r²SCAN+rVV10, with Bader's analysis of the density", "program": "our DFT code", "known_error": "In our tests on over 100 crystals, our DFT code's and VASP's mean charges of an element differed by 0.01 e in the median, and by about 0.3 e at most, in perchlorates, where our DFT code's match a calculation with all the electrons."}, "notes": ["A Bader charge is not an oxidation state: in a salt it's usually smaller, and in an alloy it also counts how the atoms share the space.", "Our own script averages the atoms' charges, and gives any maximum of the density on a bond between two like atoms of a non-metal or metalloid to those atoms.", "Electrons between the atoms, as in an electride, count as an atom's unless the density has a maximum there."], "structure": {"cell": {"a": 4.162, "c": 35.574}, "sites": [["Ca", "6c", 0, 0, 0.119], ["La", "3a", 0, 0, 0], ["Zn", "6c", 0, 0, 0.3946], ["Si", "6c", 0, 0, 0.2724]], "relaxed_in": "r²SCAN+rVV10", "starting_structure": "a calculated one from the Alexandria database"}, "values": {"mean_charges_e": {"Ca": 0.93, "La": 1.45, "Zn": -0.49, "Si": -1.16}, "mean_basin_volumes_Å3": {"Ca": 28.4, "La": 23.0, "Zn": 21.2, "Si": 27.9}}, "ground_state": {"method": "r²SCAN+rVV10", "program": "our DFT code", "energy_above_hull_meV_per_atom": 53, "magnetic_order": "none"}, "run_times": {"this_property": ["Our DFT code, r²SCAN+rVV10 single point with Bader charges (7 atoms, 675 k-points): 19 s on 4 vCPUs (AMD EPYC)."]}}